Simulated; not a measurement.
{"formula": "Na[B(OH)3][B3O3F2(OH)2]", "space_group": "P-1", "property": "band gap", "method": {"name": "HSE06, without phonons or spin–orbit coupling, but for the values that name the coupling", "program": "dft"}, "notes": ["Coordinates of k are in the reciprocal axes of the conventional cell."], "structure": {"cell": {"a": 6.695, "b": 8.006, "c": 8.204, "alpha": 114.42, "beta": 92.39, "gamma": 91.92}, "sites": [["Na", "2i", 0.238, 0.3736, 0.4227], ["H", "2i", 0.2347, 0.9846, 0.1888], ["H", "2i", 0.2301, 0.3764, 0.0976], ["H", "2i", 0.2363, 0.3726, 0.7681], ["H", "2i", 0.2655, 0.6841, 0.9243], ["H", "2i", 0.2703, 0.8477, 0.3804], ["B", "2i", 0.2424, 0.0317, 0.9729], ["B", "2i", 0.2438, 0.1174, 0.7232], ["B", "2i", 0.2553, 0.629, 0.1382], ["B", "2i", 0.271, 0.7915, 0.6684], ["O", "2i", 0.2147, 0.0846, 0.1499], ["O", "2i", 0.2278, 0.1639, 0.9059], ["O", "2i", 0.2396, 0.253, 0.6645], ["O", "2i", 0.2408, 0.4958, 0.2006], ["O", "2i", 0.2534, 0.5789, 0.9569], ["O", "2i", 0.2608, 0.9385, 0.6092], ["O", "2i", 0.2716, 0.8124, 0.2505], ["O", "2i", 0.2846, 0.8574, 0.8624], ["F", "2i", 0.1001, 0.6674, 0.5982], ["F", "2i", 0.4347, 0.6837, 0.5961]], "relaxed_in": "r²SCAN", "starting_structure": "a calculated one from the Open Quantum Materials Database"}, "values": {"band_gap_eV": 8.14, "gap_type": "indirect", "valence_top_at": "zone-boundary point k = (0, 0, 0.5)", "conduction_bottom_at": "Γ", "least_direct_gap_eV": 8.17, "least_direct_gap_at": "Γ", "band_gap_with_spin_orbit_eV": 8.14}, "ground_state": {"method": "r²SCAN", "program": "dft", "energy_above_hull_meV_per_atom": 0, "band_gap_eV": 6.9, "magnetic_order": "none"}, "notes_on_the_results": {"notes": ["Spin–orbit coupling doesn't change the gap in r²SCAN on this structure, and so is taken not to change HSE06's."], "on_the_method": {"known_error": "In our tests on 19 crystals other than halides to which it gave over 6 eV, HSE06 missed the measured gap, mostly an edge of absorption, by 0.65 eV on average, and was usually too narrow."}}, "run_times": {"this_property": ["HSE06 single point with band energies (40 atoms, 18 k-points, bands at 6 k-points): 23 s on 16 vCPUs (Intel Xeon).", "r²SCAN+SOC single point with band energies (40 atoms, 36 k-points, with a search for the band edges over many further k-points): 28 s on 16 vCPUs (Intel Xeon).", "Together these used 14 vCPU-minutes.", "Of these, the runs added for a study of the band edges with spin–orbit coupling (methods run: r²SCAN+SOC) used 7.5 vCPU-minutes.", "A calculation may also rest on runs that weren't added for it."]}}